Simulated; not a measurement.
{"material": "amorphous B₀.₉Si₀.₁O₁.₅₅ on Ge₇Sn", "family": "amorphous insulators on silicon, germanium and other cubic channels", "design": {"channel": "Ge7Sn", "host": "B", "guest": "Si", "share": 0.1, "nitrogen": 0}, "what": "one periodic stack of amorphous B₀.₉Si₀.₁O₁.₅₅ and Ge₇Sn(001), with two interfaces", "formula": "Sn12B58Ge76O115Si6", "method": "A stack is periodic, with two abrupt interfaces on Ge₇Sn(001), and has no native oxide, interlayer, hydrogen or fixed charge. The insulator has just enough extra anions to take the electrons of the faces' cut bonds. The channel is an unstrained, ordered cell of eight atoms, and not a random alloy. The insulator was melted and quenched between the faces by the learned potential PET-MAD, with every mass set to 25 u, under restraints that keep the channel whole, its back bonds free of anions, the anions apart and the film unpolarised. Then r²SCAN relaxed it for up to about eight steps at one k-point, with the channel's inner planes held, and lined up the two sides by the potentials at their atoms. The insulator's edges are medians over 6 cells of the glass alone, which PET-MAD quenched and r²SCAN relaxed. They are from PBE0 with 1/ε∞ of exact exchange, in one snapshot of PET-MAD's zero-point and 300 K vibrations. The channel's edges are HSE06's at r²SCAN's lattice, with the valence edge raised as spin–orbit coupling raises r²SCAN's. The code is our DFT code, but for the channel's lattice and spin–orbit shift and the glass's ε∞, which are VASP's.", "check_against_measurements": {"summary": "This method failed its check, against internal photoemission from one group on 12 channels and photoemission from seven groups on silicon. Between channels, a change in the insulator's conduction edge over the channel's valence edge was 0.68 eV off (root mean square), where 0.5 was allowed and predicting no change gives 0.70. A change of insulator was 0.69 eV off for electrons, against 0.64, and 0.87 for holes, against 0.92. Without silica, both were about twice as far off as predicting no change. Against internal photoemission, the conduction edges of insulators other than silica lay 0.5 eV too low on silicon, on average, and 0.5 eV too high on germanium. Barriers for holes were 0.7 eV too high on average, and Al₂O₃'s and HfO₂'s on silicon 0.9 to 2.3 eV too high. Nine of the alloy channels weren't compared, SiGe among them. The channel's gap, which the barrier for electrons subtracts, is unchecked, as are the density, the permittivity and the bonds.", "properties": {}}, "caveats": ["The potential feels no long-range field, and it sets where the ions near the interface end up, and so the interface's dipole. Melting eight pairs again in r²SCAN moved their mean barriers by up to 0.7 eV, and the standard errors leave that out.", "A stack has a gap if r²SCAN gives it over 0.3 eV at its one k-point. The others are averaged in, and the mean is unsound if they are the majority.", "By our own rule, a cell is partly crystallised if its cations' strongest Bragg peak is over half a perfect crystal's. Glassy ones have 0.15 to 0.4 of it, and some lie between.", "The hybrid's gaps of these glasses can miss those of real films by about 2 eV either way. Silica's is 9.9 eV against a measured 8.9 (Afanas'ev and Stesmans, 2000)."], "caution": "Some of these results are doubtful; see the notes after them.", "this_stack": {"electron_barrier_ev": 4.949, "hole_barrier_ev": 5.683, "r2scan_gap_at_one_k_point_ev": 0.804}, "mean_of_all_stacks": {"electron_barrier_ev": 4.95, "hole_barrier_ev": 5.682, "percent_with_a_gap": 90.0}, "partly_crystallised": false, "strongest_bragg_peak_of_the_cations": 0.115, "mean_atom_of_the_channel_faces": {"bonds_to_insulator_anions": 2.188, "bonds_to_insulator_cations": 0.0, "bonds_along_the_face": 0.0, "share_with_under_four_bonds": 0.0}, "largest_force_left_ev_angstrom": 0.314, "quench_ps": 13.8, "structure_from_learned_potential": {"lattice_angstrom": [[11.592, 0.0, 0.0], [0.0, 11.592, 0.0], [0.0, 0.0, 35.208]], "sites_fractional": [["Ge", 0.0014, 0.0121, 0.4407], ["Ge", 0.2251, 0.2901, 0.3952], ["Ge", 0.0052, 0.5699, 0.4263], ["Ge", 0.222, 0.7523, 0.4146], ["Ge", 0.5278, 0.0435, 0.4149], ["Ge", 0.744, 0.2384, 0.4147], ["Ge", 0.471, 0.4616, 0.4097], ["Ge", 0.7213, 0.7395, 0.4131], ["Ge", 0.0951, 0.4194, 0.3638], ["Sn", 0.3684, 0.1299, 0.3699], ["Ge", 0.1098, 0.8944, 0.3743], ["Sn", 0.3717, 0.6379, 0.3732], ["Ge", 0.6237, 0.3602, 0.3706], ["Sn", 0.9039, 0.1141, 0.3775], ["Ge", 0.6197, 0.8862, 0.3745], ["Sn", 0.8697, 0.6234, 0.3706], ["Ge", 0.0089, 0.2558, 0.3291], ["Ge", 0.2434, 0.991, 0.3295], ["Ge", 0.0061, 0.7574, 0.3305], ["Ge", 0.2521, 0.5046, 0.3272], ["Ge", 0.5012, 0.2502, 0.3272], ["Ge", 0.7535, 0.9993, 0.3328], ["Ge", 0.5083, 0.7597, 0.3306], ["Ge", 0.7409, 0.4906, 0.3298], ["Ge", 0.125, 0.125, 0.2894], ["Ge", 0.375, 0.375, 0.2894], ["Ge", 0.125, 0.625, 0.2894], ["Ge", 0.375, 0.875, 0.2894], ["Ge", 0.625, 0.125, 0.2894], ["Ge", 0.875, 0.375, 0.2894], ["Ge", 0.625, 0.625, 0.2894], ["Ge", 0.875, 0.875, 0.2894], ["Ge", 0.0041, 0.9959, 0.2497], ["Ge", 0.2459, 0.2541, 0.2497], ["Ge", 0.0041, 0.4959, 0.2497], ["Ge", 0.2459, 0.7541, 0.2497], ["Ge", 0.5041, 0.9959, 0.2497], ["Ge", 0.7459, 0.2541, 0.2497], ["Ge", 0.5041, 0.4959, 0.2497], ["Ge", 0.7459, 0.7541, 0.2497], ["Ge", 0.125, 0.375, 0.2071], ["Sn", 0.375, 0.125, 0.2071], ["Ge", 0.125, 0.875, 0.2071], ["Sn", 0.375, 0.625, 0.2071], ["Ge", 0.625, 0.375, 0.2071], ["Sn", 0.875, 0.125, 0.2071], ["Ge", 0.625, 0.875, 0.2071], ["Sn", 0.875, 0.625, 0.2071], ["Ge", 0.0041, 0.2541, 0.1646], ["Ge", 0.2459, 0.9959, 0.1646], ["Ge", 0.0041, 0.7541, 0.1646], ["Ge", 0.2459, 0.4959, 0.1646], ["Ge", 0.5041, 0.2541, 0.1646], ["Ge", 0.7459, 0.9959, 0.1646], ["Ge", 0.5041, 0.7541, 0.1646], ["Ge", 0.7459, 0.4959, 0.1646], ["Ge", 0.125, 0.125, 0.1248], ["Ge", 0.375, 0.375, 0.1248], ["Ge", 0.125, 0.625, 0.1248], ["Ge", 0.375, 0.875, 0.1248], ["Ge", 0.625, 0.125, 0.1248], ["Ge", 0.875, 0.375, 0.1248], ["Ge", 0.625, 0.625, 0.1248], ["Ge", 0.875, 0.875, 0.1248], ["Ge", 0.0017, 0.9993, 0.084], ["Ge", 0.2474, 0.2575, 0.0823], ["Ge", 0.0104, 0.4879, 0.0844], ["Ge", 0.2553, 0.7436, 0.0861], ["Ge", 0.4997, 0.0023, 0.0851], ["Ge", 0.7587, 0.2437, 0.0849], ["Ge", 0.5036, 0.4947, 0.0845], ["Ge", 0.7394, 0.7597, 0.0862], ["Ge", 0.1205, 0.3664, 0.0361], ["Sn", 0.3809, 0.1315, 0.039], ["Ge", 0.135, 0.8722, 0.0483], ["Sn", 0.3802, 0.6226, 0.0383], ["Ge", 0.6284, 0.3633, 0.0481], ["Sn", 0.9012, 0.1416, 0.0355], ["Ge", 0.6146, 0.8769, 0.0444], ["Sn", 0.8759, 0.6287, 0.0485], ["Ge", 0.0958, 0.1855, 0.9847], ["Ge", 0.2616, 0.974, 0.0045], ["Ge", 0.0213, 0.7427, 0.0079], ["Ge", 0.2159, 0.5299, 0.9959], ["Ge", 0.5145, 0.2684, 0.998], ["Ge", 0.7474, 0.9945, 0.0066], ["Ge", 0.4762, 0.7872, 0.9961], ["Ge", 0.7352, 0.5012, 0.0119], ["O", 0.8511, 0.7113, 0.578], ["O", 0.1466, 0.2907, 0.9065], ["B", 0.6175, 0.9869, 0.7255], ["O", 0.4069, 0.3239, 0.6665], ["B", 0.6006, 0.8548, 0.6741], ["B", 0.6295, 0.65, 0.9589], ["B", 0.3761, 0.8525, 0.55], ["O", 0.8036, 0.2115, 0.5124], ["B", 0.0675, 0.4448, 0.4867], ["O", 0.1418, 0.6212, 0.4127], ["O", 0.0981, 0.2661, 0.7463], ["B", 0.0754, 0.3135, 0.607], ["O", 0.1535, 0.3549, 0.5819], ["B", 0.547, 0.3759, 0.488], ["O", 0.5349, 0.6412, 0.8693], ["O", 0.657, 0.1085, 0.9067], ["B", 0.4229, 0.3939, 0.9379], ["B", 0.2403, 0.5516, 0.9137], ["B", 0.6349, 0.1234, 0.9443], ["B", 0.0318, 0.2728, 0.9145], ["O", 0.3263, 0.3924, 0.5067], ["O", 0.7103, 0.8151, 0.6798], ["O", 0.3407, 0.3623, 0.4304], ["O", 0.2565, 0.1427, 0.7511], ["B", 0.9865, 0.3181, 0.6677], ["B", 0.6221, 0.5666, 0.4649], ["B", 0.4516, 0.3657, 0.8168], ["O", 0.6288, 0.9468, 0.4979], ["O", 0.4891, 0.2787, 0.4782], ["O", 0.773, 0.2334, 0.8686], ["O", 0.8112, 0.4498, 0.9719], ["O", 0.1179, 0.9707, 0.6536], ["B", 0.849, 0.9583, 0.886], ["B", 0.1779, 0.3734, 0.8101], ["O", 0.2174, 0.5778, 0.7498], ["O", 0.9282, 0.5373, 0.554], ["B", 0.7186, 0.9353, 0.5224], ["B", 0.8792, 0.891, 0.9493], ["O", 0.2726, 0.7698, 0.7457], ["O", 0.2224, 0.6637, 0.6896], ["Si", 0.4164, 0.8739, 0.6295], ["B", 0.9658, 0.793, 0.8969], ["O", 0.7706, 0.408, 0.9016], ["O", 0.5814, 0.2215, 0.6654], ["O", 0.9186, 0.2267, 0.6575], ["O", 0.1774, 0.7039, 0.6279], ["O", 0.6619, 0.9376, 0.7575], ["O", 0.9972, 0.2163, 0.9471], ["O", 0.1626, 0.5061, 0.4972], ["O", 0.0545, 0.6769, 0.5782], ["O", 0.3431, 0.3281, 0.9181], ["B", 0.6373, 0.6443, 0.8503], ["B", 0.804, 0.8783, 0.6916], ["O", 0.8053, 0.8414, 0.793], ["O", 0.4391, 0.3844, 0.9769], ["O", 0.8629, 0.9425, 0.6653], ["O", 0.6511, 0.035, 0.9697], ["B", 0.2847, 0.0625, 0.7788], ["O", 0.8419, 0.9737, 0.925], ["O", 0.4553, 0.4515, 0.8426], ["O", 0.183, 0.9265, 0.7142], ["B", 0.2536, 0.8846, 0.7422], ["B", 0.4719, 0.3919, 0.7463], ["O", 0.2479, 0.757, 0.4643], ["B", 0.2421, 0.7309, 0.6588], ["Si", 0.4507, 0.5332, 0.8789], ["O", 0.9113, 0.1016, 0.4698], ["O", 0.9019, 0.7894, 0.5195], ["O", 0.7791, 0.7947, 0.4558], ["O", 0.067, 0.3608, 0.6427], ["O", 0.4471, 0.8033, 0.4767], ["O", 0.3338, 0.2018, 0.6162], ["O", 0.5332, 0.3346, 0.7191], ["O", 0.5434, 0.8291, 0.6414], ["O", 0.6256, 0.596, 0.9937], ["O", 0.8045, 0.415, 0.5179], ["O", 0.4087, 0.0148, 0.632], ["O", 0.709, 0.6167, 0.9317], ["B", 0.7679, 0.8861, 0.7598], ["O", 0.6843, 0.5254, 0.563], ["B", 0.3245, 0.0851, 0.6173], ["B", 0.8321, 0.3186, 0.8869], ["B", 0.8051, 0.5481, 0.8255], ["O", 0.8473, 0.8871, 0.9863], ["O", 0.7001, 0.545, 0.8438], ["B", 0.004, 0.3349, 0.7381], ["B", 0.1457, 0.0075, 0.6893], ["O", 0.9929, 0.8663, 0.4543], ["O", 0.6438, 0.1322, 0.4307], ["B", 0.2384, 0.2889, 0.931], ["O", 0.9136, 0.8678, 0.8724], ["B", 0.7289, 0.48, 0.5937], ["O", 0.6448, 0.0967, 0.7153], ["B", 0.8151, 0.0291, 0.6446], ["B", 0.7931, 0.311, 0.4936], ["O", 0.9395, 0.3784, 0.7671], ["O", 0.9263, 0.5627, 0.918], ["O", 0.6809, 0.574, 0.4972], ["B", 0.2478, 0.4704, 0.5213], ["B", 0.947, 0.6439, 0.5704], ["O", 0.5406, 0.4706, 0.4613], ["B", 0.9325, 0.1769, 0.6223], ["O", 0.3025, 0.9502, 0.7698], ["B", 0.5069, 0.2936, 0.6841], ["Si", 0.8038, 0.5106, 0.9303], ["O", 0.2668, 0.421, 0.7896], ["O", 0.6053, 0.3909, 0.5197], ["O", 0.8734, 0.4535, 0.8248], ["O", 0.4561, 0.0174, 0.4585], ["B", 0.3348, 0.7786, 0.4886], ["O", 0.1252, 0.5382, 0.9072], ["O", 0.7247, 0.8462, 0.5479], ["O", 0.2004, 0.2697, 0.8266], ["B", 0.0281, 0.6003, 0.9033], ["B", 0.1517, 0.9591, 0.6169], ["O", 0.3175, 0.5757, 0.8857], ["B", 0.2501, 0.4218, 0.5853], ["O", 0.9513, 0.8055, 0.9362], ["O", 0.8084, 0.0101, 0.5203], ["O", 0.7953, 0.0339, 0.8633], ["O", 0.5485, 0.9236, 0.7009], ["B", 0.1129, 0.7545, 0.6007], ["O", 0.3328, 0.4049, 0.6117], ["B", 0.9161, 0.45, 0.5301], ["B", 0.84, 0.1042, 0.5002], ["B", 0.6448, 0.1313, 0.6776], ["B", 0.3597, 0.3067, 0.6317], ["Si", 0.4927, 0.9296, 0.4922], ["B", 0.7753, 0.7475, 0.8134], ["O", 0.5554, 0.7419, 0.9544], ["O", 0.6794, 0.7472, 0.8366], ["O", 0.4084, 0.2593, 0.8259], ["B", 0.9651, 0.4193, 0.8023], ["B", 0.1832, 0.1467, 0.4564], ["O", 0.0315, 0.438, 0.45], ["O", 0.0298, 0.7042, 0.8843], ["O", 0.1136, 0.6429, 0.9856], ["O", 0.1383, 0.0412, 0.4625], ["B", 0.6856, 0.4838, 0.5255], ["O", 0.8413, 0.6496, 0.8094], ["O", 0.0042, 0.2256, 0.5957], ["O", 0.1267, 0.1212, 0.699], ["O", 0.2643, 0.5046, 0.5575], ["O", 0.9505, 0.3115, 0.89], ["O", 0.1089, 0.8708, 0.5947], ["O", 0.4312, 0.9461, 0.5334], ["O", 0.281, 0.5295, 0.9498], ["O", 0.5901, 0.2264, 0.9562], ["O", 0.299, 0.0949, 0.8153], ["Si", 0.3516, 0.3013, 0.4737], ["O", 0.6237, 0.6281, 0.4324], ["B", 0.16, 0.1757, 0.732], ["O", 0.9545, 0.6459, 0.467], ["O", 0.8793, 0.0752, 0.6153], ["O", 0.1473, 0.0392, 0.9768], ["B", 0.2388, 0.6724, 0.7275], ["O", 0.7731, 0.4359, 0.6217], ["O", 0.0744, 0.4265, 0.8158], ["B", 0.2877, 0.4894, 0.7587], ["O", 0.8394, 0.8798, 0.7284], ["O", 0.5068, 0.3784, 0.7828], ["O", 0.2281, 0.2545, 0.9681], ["O", 0.1361, 0.2162, 0.429], ["B", 0.8241, 0.7836, 0.5491], ["O", 0.4916, 0.4681, 0.9178], ["O", 0.7647, 0.3302, 0.4569], ["O", 0.2282, 0.0352, 0.601], ["O", 0.2773, 0.1854, 0.4768], ["Si", 0.9066, 0.7749, 0.4743], ["B", 0.7398, 0.1271, 0.8799], ["O", 0.3822, 0.4642, 0.7368], ["O", 0.3858, 0.8287, 0.5872], ["O", 0.3135, 0.7793, 0.527], ["O", 0.0021, 0.3877, 0.5136], ["O", 0.7067, 0.0714, 0.6509], ["O", 0.363, 0.882, 0.9793], ["B", 0.3028, 0.2113, 0.823], ["O", 0.9749, 0.3655, 0.7025], ["O", 0.3252, 0.8146, 0.6583]]}, "structure_after_r2scan": {"lattice_angstrom": [[11.592, 0.0, 0.0], [0.0, 11.592, 0.0], [0.0, 0.0, 35.208]], "sites_fractional": [["Ge", 0.9834, 0.0404, 0.4484], ["Ge", 0.2093, 0.3009, 0.3946], ["Ge", 0.9751, 0.5887, 0.4296], ["Ge", 0.1949, 0.7571, 0.4123], ["Ge", 0.5164, 0.0518, 0.4146], ["Ge", 0.7346, 0.2447, 0.4146], ["Ge", 0.4611, 0.4711, 0.4048], ["Ge", 0.7092, 0.7614, 0.4088], ["Ge", 0.0805, 0.4284, 0.3625], ["Sn", 0.3533, 0.137, 0.3703], ["Ge", 0.0893, 0.903, 0.3703], ["Sn", 0.3557, 0.6469, 0.3724], ["Ge", 0.6151, 0.3637, 0.3696], ["Sn", 0.9046, 0.1144, 0.3802], ["Ge", 0.6052, 0.8998, 0.3711], ["Sn", 0.8561, 0.6358, 0.37], ["Ge", 0.0087, 0.2538, 0.3293], ["Ge", 0.24, 0.9876, 0.3287], ["Ge", 0.0035, 0.7541, 0.3288], ["Ge", 0.2478, 0.5011, 0.3268], ["Ge", 0.4969, 0.2479, 0.3269], ["Ge", 0.7541, 0.0025, 0.3326], ["Ge", 0.5033, 0.758, 0.3295], ["Ge", 0.7391, 0.4909, 0.3296], ["Ge", 0.125, 0.125, 0.2894], ["Ge", 0.375, 0.375, 0.2894], ["Ge", 0.125, 0.625, 0.2894], ["Ge", 0.375, 0.875, 0.2894], ["Ge", 0.625, 0.125, 0.2894], ["Ge", 0.875, 0.375, 0.2894], ["Ge", 0.625, 0.625, 0.2894], ["Ge", 0.875, 0.875, 0.2894], ["Ge", 0.0041, 0.9959, 0.2497], ["Ge", 0.2459, 0.2541, 0.2497], ["Ge", 0.0041, 0.4959, 0.2497], ["Ge", 0.2459, 0.7541, 0.2497], ["Ge", 0.5041, 0.9959, 0.2497], ["Ge", 0.7459, 0.2541, 0.2497], ["Ge", 0.5041, 0.4959, 0.2497], ["Ge", 0.7459, 0.7541, 0.2497], ["Ge", 0.125, 0.375, 0.2071], ["Sn", 0.375, 0.125, 0.2071], ["Ge", 0.125, 0.875, 0.2071], ["Sn", 0.375, 0.625, 0.2071], ["Ge", 0.625, 0.375, 0.2071], ["Sn", 0.875, 0.125, 0.2071], ["Ge", 0.625, 0.875, 0.2071], ["Sn", 0.875, 0.625, 0.2071], ["Ge", 0.0041, 0.2541, 0.1646], ["Ge", 0.2459, 0.9959, 0.1646], ["Ge", 0.0041, 0.7541, 0.1646], ["Ge", 0.2459, 0.4959, 0.1646], ["Ge", 0.5041, 0.2541, 0.1646], ["Ge", 0.7459, 0.9959, 0.1646], ["Ge", 0.5041, 0.7541, 0.1646], ["Ge", 0.7459, 0.4959, 0.1646], ["Ge", 0.125, 0.125, 0.1248], ["Ge", 0.375, 0.375, 0.1248], ["Ge", 0.125, 0.625, 0.1248], ["Ge", 0.375, 0.875, 0.1248], ["Ge", 0.625, 0.125, 0.1248], ["Ge", 0.875, 0.375, 0.1248], ["Ge", 0.625, 0.625, 0.1248], ["Ge", 0.875, 0.875, 0.1248], ["Ge", 0.9993, 0.9987, 0.0843], ["Ge", 0.2479, 0.2589, 0.083], ["Ge", 0.008, 0.4897, 0.0841], ["Ge", 0.2557, 0.7407, 0.086], ["Ge", 0.4979, 0.0021, 0.0861], ["Ge", 0.7597, 0.2454, 0.0853], ["Ge", 0.5038, 0.4952, 0.0845], ["Ge", 0.742, 0.7558, 0.0861], ["Ge", 0.1202, 0.3647, 0.0373], ["Sn", 0.3813, 0.1326, 0.0392], ["Ge", 0.1337, 0.8703, 0.0496], ["Sn", 0.3804, 0.6204, 0.0372], ["Ge", 0.6307, 0.365, 0.0482], ["Sn", 0.8954, 0.1383, 0.0353], ["Ge", 0.6068, 0.8699, 0.0469], ["Sn", 0.8757, 0.6284, 0.0451], ["Ge", 0.0912, 0.1921, 0.9885], ["Ge", 0.2568, 0.9769, 0.007], ["Ge", 0.0302, 0.7386, 0.0063], ["Ge", 0.2166, 0.5213, 0.9976], ["Ge", 0.5203, 0.265, 0.9995], ["Ge", 0.7376, 0.991, 0.0129], ["Ge", 0.4702, 0.7891, 0.9969], ["Ge", 0.7342, 0.5001, 0.0094], ["O", 0.8493, 0.7549, 0.5831], ["O", 0.1553, 0.2789, 0.9082], ["B", 0.5854, 0.005, 0.7204], ["O", 0.3718, 0.3465, 0.6673], ["B", 0.5659, 0.8681, 0.6706], ["B", 0.6233, 0.6529, 0.9584], ["B", 0.3467, 0.86, 0.5486], ["O", 0.7943, 0.2521, 0.5163], ["B", 0.0454, 0.452, 0.4863], ["O", 0.118, 0.6245, 0.4165], ["O", 0.0538, 0.2596, 0.7437], ["B", 0.066, 0.2879, 0.5967], ["O", 0.1488, 0.3202, 0.5718], ["B", 0.545, 0.3935, 0.4814], ["O", 0.5065, 0.6357, 0.8678], ["O", 0.6782, 0.1, 0.9115], ["B", 0.4278, 0.3817, 0.9378], ["B", 0.2268, 0.5269, 0.915], ["B", 0.645, 0.1139, 0.9484], ["B", 0.039, 0.2743, 0.9164], ["O", 0.3371, 0.3892, 0.5038], ["O", 0.6775, 0.8337, 0.6755], ["O", 0.3411, 0.3714, 0.4265], ["O", 0.1992, 0.1258, 0.755], ["B", 0.9783, 0.3109, 0.6576], ["B", 0.6038, 0.591, 0.4595], ["B", 0.4161, 0.3468, 0.82], ["O", 0.6154, 0.9283, 0.502], ["O", 0.4984, 0.2908, 0.4707], ["O", 0.7797, 0.2379, 0.8741], ["O", 0.8027, 0.4499, 0.9673], ["O", 0.0739, 0.9436, 0.6582], ["B", 0.8845, 0.9684, 0.8983], ["B", 0.1335, 0.3562, 0.8069], ["O", 0.1807, 0.5574, 0.7474], ["O", 0.8805, 0.5779, 0.5539], ["B", 0.6947, 0.9605, 0.5284], ["B", 0.8944, 0.8983, 0.9619], ["O", 0.2211, 0.7528, 0.7506], ["O", 0.1905, 0.6608, 0.6903], ["Si", 0.3769, 0.877, 0.629], ["B", 0.0025, 0.8036, 0.9119], ["O", 0.7866, 0.4295, 0.8944], ["O", 0.5411, 0.2373, 0.6614], ["O", 0.8987, 0.2289, 0.6478], ["O", 0.1422, 0.7049, 0.6289], ["O", 0.6267, 0.9604, 0.7535], ["O", 0.9986, 0.2257, 0.9494], ["O", 0.1622, 0.4637, 0.4856], ["O", 0.0417, 0.6887, 0.5734], ["O", 0.3526, 0.3058, 0.9205], ["B", 0.6048, 0.6455, 0.847], ["B", 0.7677, 0.8968, 0.6898], ["O", 0.7582, 0.8604, 0.7922], ["O", 0.4512, 0.381, 0.9763], ["O", 0.8227, 0.972, 0.6663], ["O", 0.6489, 0.0217, 0.9728], ["B", 0.2344, 0.0486, 0.7824], ["O", 0.867, 0.9822, 0.9369], ["O", 0.4437, 0.444, 0.839], ["O", 0.1244, 0.906, 0.7202], ["B", 0.1964, 0.8668, 0.748], ["B", 0.4397, 0.3765, 0.7495], ["O", 0.2273, 0.7722, 0.4614], ["B", 0.2084, 0.7298, 0.6597], ["Si", 0.4338, 0.5195, 0.8771], ["O", 0.908, 0.1246, 0.4822], ["O", 0.8594, 0.8189, 0.5198], ["O", 0.7667, 0.8196, 0.4509], ["O", 0.0637, 0.3389, 0.6321], ["O", 0.4277, 0.8023, 0.477], ["O", 0.3052, 0.2081, 0.6221], ["O", 0.5001, 0.3301, 0.7197], ["O", 0.5062, 0.8349, 0.6393], ["O", 0.6236, 0.5968, 0.9928], ["O", 0.788, 0.4533, 0.5128], ["O", 0.3667, 0.0166, 0.6336], ["O", 0.6996, 0.6214, 0.9299], ["B", 0.7286, 0.9023, 0.7577], ["O", 0.6532, 0.557, 0.5585], ["B", 0.2831, 0.0938, 0.6233], ["B", 0.8436, 0.3286, 0.8871], ["B", 0.7693, 0.5585, 0.817], ["O", 0.8443, 0.8823, 0.9954], ["O", 0.6687, 0.5493, 0.8374], ["B", 0.9805, 0.3421, 0.729], ["B", 0.0925, 0.9853, 0.694], ["O", 0.9776, 0.8927, 0.46], ["O", 0.6415, 0.1287, 0.4289], ["B", 0.2456, 0.2747, 0.9338], ["O", 0.9516, 0.8764, 0.8869], ["B", 0.6898, 0.5105, 0.59], ["O", 0.6196, 0.1101, 0.708], ["B", 0.7783, 0.0452, 0.6398], ["B", 0.7765, 0.3415, 0.4933], ["O", 0.9172, 0.4075, 0.7534], ["O", 0.9192, 0.5935, 0.9208], ["O", 0.655, 0.6048, 0.4931], ["B", 0.2407, 0.4503, 0.5141], ["B", 0.9277, 0.6741, 0.5701], ["O", 0.5316, 0.4885, 0.4552], ["B", 0.9088, 0.1715, 0.6136], ["O", 0.2427, 0.9336, 0.7758], ["B", 0.4708, 0.3056, 0.6834], ["Si", 0.8008, 0.5223, 0.9279], ["O", 0.2269, 0.4019, 0.7881], ["O", 0.5915, 0.4158, 0.5148], ["O", 0.8367, 0.4652, 0.8118], ["O", 0.4547, 0.0155, 0.4591], ["B", 0.312, 0.7869, 0.4868], ["O", 0.1088, 0.5188, 0.9105], ["O", 0.7141, 0.8923, 0.5599], ["O", 0.1526, 0.2532, 0.8244], ["B", 0.0323, 0.605, 0.9112], ["B", 0.1129, 0.9602, 0.6223], ["O", 0.2977, 0.549, 0.8852], ["B", 0.2289, 0.4058, 0.5783], ["O", 0.9812, 0.8182, 0.952], ["O", 0.7599, 0.0554, 0.5239], ["O", 0.8375, 0.0428, 0.8738], ["O", 0.515, 0.9396, 0.6969], ["B", 0.0929, 0.7611, 0.5995], ["O", 0.3007, 0.4081, 0.6086], ["B", 0.8918, 0.4915, 0.5293], ["B", 0.8202, 0.1393, 0.5067], ["B", 0.6111, 0.1487, 0.6709], ["B", 0.3257, 0.3186, 0.6328], ["Si", 0.4806, 0.9251, 0.4927], ["B", 0.7335, 0.7596, 0.81], ["O", 0.5485, 0.7445, 0.9549], ["O", 0.6412, 0.7521, 0.8344], ["O", 0.3557, 0.26, 0.8368], ["B", 0.9303, 0.4283, 0.7914], ["B", 0.1817, 0.1595, 0.4564], ["O", 0.9834, 0.4544, 0.4536], ["O", 0.0688, 0.7149, 0.9014], ["O", 0.1185, 0.6358, 0.9841], ["O", 0.1305, 0.0584, 0.4639], ["B", 0.662, 0.5154, 0.521], ["O", 0.8011, 0.6646, 0.8028], ["O", 0.9841, 0.2088, 0.5862], ["O", 0.0737, 0.1, 0.7017], ["O", 0.2354, 0.4884, 0.5504], ["O", 0.9608, 0.3189, 0.8917], ["O", 0.0904, 0.8782, 0.5953], ["O", 0.4131, 0.9471, 0.5331], ["O", 0.2717, 0.5042, 0.9503], ["O", 0.6045, 0.2188, 0.9599], ["O", 0.2686, 0.0876, 0.8168], ["Si", 0.3594, 0.3045, 0.4683], ["O", 0.6085, 0.652, 0.4273], ["B", 0.1083, 0.1601, 0.7335], ["O", 0.9364, 0.6722, 0.4703], ["O", 0.8471, 0.0738, 0.6092], ["O", 0.1357, 0.0415, 0.982], ["B", 0.199, 0.6592, 0.7285], ["O", 0.7258, 0.4669, 0.6193], ["O", 0.0299, 0.4097, 0.8105], ["B", 0.2555, 0.4765, 0.7597], ["O", 0.8009, 0.8877, 0.727], ["O", 0.4605, 0.3308, 0.7841], ["O", 0.2308, 0.2467, 0.971], ["O", 0.129, 0.2392, 0.4333], ["B", 0.8063, 0.8221, 0.5549], ["O", 0.4856, 0.4592, 0.9152], ["O", 0.7418, 0.3431, 0.4567], ["O", 0.1754, 0.0565, 0.6129], ["O", 0.2893, 0.186, 0.471], ["Si", 0.8842, 0.8006, 0.4753], ["B", 0.7635, 0.1292, 0.8868], ["O", 0.3616, 0.4641, 0.7431], ["O", 0.3432, 0.8395, 0.5865], ["O", 0.2842, 0.7901, 0.5249], ["O", 0.9915, 0.4375, 0.5207], ["O", 0.6724, 0.0964, 0.6425], ["O", 0.3567, 0.8842, 0.981], ["B", 0.2596, 0.2024, 0.826], ["O", 0.9734, 0.3643, 0.6915], ["O", 0.2913, 0.8137, 0.6589]]}, "definitions": "The barrier for holes is the channel's valence edge less the insulator's, and that for electrons is the insulator's conduction edge less the channel's. By our own rule, the glass's valence edge passes over one filled level for every 20 anions, which in oxides usually puts it 0.2 to 0.7 eV under the highest, and with nitrogen can put it further. Its conduction edge passes over up to as many empty levels that are spread over fewer than ten atoms.", "notes_on_the_results": {"caveats": ["The channel has next to no gap in this calculation, and any that the real one has would lower the barrier for electrons."]}, "run_times": ["r²SCAN and HSE06 on the channel's crystal in our DFT code (8 atoms): 55 s on 16 vCPUs (Intel Xeon).", "melt, quench and vibrations of the glass with PET-MAD, 6 runs (130 atoms): 2,673 to 3,858 s each on 4 vCPUs (AMD EPYC).", "r²SCAN relaxation of the glass in our DFT code, 6 runs (130 atoms): 301 to 851 s each on 16 vCPUs (AMD EPYC).", "levels of the glass in our DFT code, once with HSE06 and twice with dielectric-dependent PBE0, 6 runs (130 atoms): 257 to 444 s each on 16 vCPUs (AMD EPYC).", "melt and quench of the insulator on the channel with PET-MAD, 10 runs (267 atoms): 595 to 1,509 s each on 16 vCPUs (AMD EPYC, Intel Xeon).", "r²SCAN relaxation of the stack in our DFT code, 10 runs (267 atoms): 287 to 730 s each on 16 vCPUs (AMD EPYC, Intel Xeon)."]}